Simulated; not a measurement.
{"series": "Guests put into the same voids of amorphous VN", "what_changes": "the guest", "about": "These values are gathered from the members' own records, and the series may have further members that aren't given here. A pair of members is compared in the methods that have both. The methods disagree on it if two put it in opposite orders, each by more than any stated margin, and it's otherwise too close to tell if one is within that margin. Signs are counted likewise. A percentage is null where the mean size is within the margin. Agreement between methods doesn't show that they're right.", "quantities": [{"quantity": "the mean solution energy of an extra atom that was put into a void, against its element, in eV", "methods_and_checks": ["Plane-wave PAW DFT, on paths that a learned potential proposed, in cells of 100 to 120 atoms that learned potentials quenched. The other methods are single points on them, and PBEsol's and RPBE's are scaled to their own volumes. This missed its check. It rests on three loose measurements of Cu's activation energy, with a mark of 25% on average. The last probably includes the energy of solution, and our mean top over the element is 58% under it. We found no value that we could use for amorphous Ta–N, Ta–Si–N, Ti–Si–N, W–N or a carbide. In 32 scored cases in metallic glasses the same barrier was on average 53% off, and too low in all. So these single hops' barriers and rates shouldn't be taken for those of long-range diffusion. No solution energy was checked. Sites differ, so in nitrides and carbides a case's mean solution energy has a standard error of about 0.24 eV (34% of its typical size), and its mean barrier one of 0.23 eV (18%). In other hosts those are 0.16 eV (26%) and 0.18 eV (16%)."]}, {"quantity": "the mean barrier of the lowest single hop that was found from where it came to rest, in eV", "methods_and_checks": ["Plane-wave PAW DFT, on paths that a learned potential proposed, in cells of 100 to 120 atoms that learned potentials quenched. The other methods are single points on them, and PBEsol's and RPBE's are scaled to their own volumes. This missed its check. It rests on three loose measurements of Cu's activation energy, with a mark of 25% on average. The last probably includes the energy of solution, and our mean top over the element is 58% under it. We found no value that we could use for amorphous Ta–N, Ta–Si–N, Ti–Si–N, W–N or a carbide. In 32 scored cases in metallic glasses the same barrier was on average 53% off, and too low in all. So these single hops' barriers and rates shouldn't be taken for those of long-range diffusion. No solution energy was checked. Sites differ, so in nitrides and carbides a case's mean solution energy has a standard error of about 0.24 eV (34% of its typical size), and its mean barrier one of 0.23 eV (18%). In other hosts those are 0.16 eV (26%) and 0.18 eV (16%)."]}, {"quantity": "the mean energy at that hop's top, against the guest's element, in eV", "methods_and_checks": ["Plane-wave PAW DFT, on paths that a learned potential proposed, in cells of 100 to 120 atoms that learned potentials quenched. The other methods are single points on them, and PBEsol's and RPBE's are scaled to their own volumes. This missed its check. It rests on three loose measurements of Cu's activation energy, with a mark of 25% on average. The last probably includes the energy of solution, and our mean top over the element is 58% under it. We found no value that we could use for amorphous Ta–N, Ta–Si–N, Ti–Si–N, W–N or a carbide. In 32 scored cases in metallic glasses the same barrier was on average 53% off, and too low in all. So these single hops' barriers and rates shouldn't be taken for those of long-range diffusion. No solution energy was checked. Sites differ, so in nitrides and carbides a case's mean solution energy has a standard error of about 0.24 eV (34% of its typical size), and its mean barrier one of 0.23 eV (18%). In other hosts those are 0.16 eV (26%) and 0.18 eV (16%)."]}]}